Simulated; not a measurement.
{"formula": "K2Rh3S4", "space_group": "Fmmm", "property": "refractive index and optical absorption", "method": {"name": "r²SCAN by independent particles, moved to HSE06's gap, without excitons, local fields, phonons or spin–orbit coupling", "program": "dft", "known_error": "We have no test on magnets, and in our tests on 54 other crystals with direct gaps over 1.2 eV, it missed the refractive index measured below the gap by 3% on average."}, "notes": ["The onsets share the error of HSE06's gap. In our one test on a magnet of a 4d or 5d metal HSE06's gap was about 2 eV wider than the measured one, and in 44 magnetic insulators of 3d metals it missed by 0.7 eV on average.", "The remaining notes are on the crystal's structure and ground state.", "r²SCAN can choose the wrong magnetic order, or give one to a crystal that really has none."], "caution": "Some of these results are doubtful; see the notes after them.", "structure": {"cell": {"a": 5.949, "b": 10.24, "c": 13.308}, "sites": [["K", "8i", 0, 0, 0.3456], ["Rh", "4a", 0, 0, 0], ["Rh", "8e", 0.25, 0.25, 0], ["S", "16m", 0, 0.1663, 0.1189]], "relaxed_in": "r²SCAN", "starting_structure": "a calculated one from the Alexandria database"}, "values": {"refractive_index_at_long_wavelengths": 2.69, "electronic_permittivity": 7.21, "refractive_index_at_589_nm": 3.06, "refractive_index_at_589_nm_by_polarisation": {"along a": 3.29, "along b": 3.29, "along c": 2.54}, "birefringence_at_long_wavelengths": 0.327, "birefringence_at_589_nm": 0.75, "abbe_number": null, "onset_of_direct_absorption_at_1_per_μm_eV": 1.77, "onset_above_band_gap_eV": 0.59, "onset_of_direct_absorption_at_10_per_μm_eV": 2.39, "direct_absorption_at_589_nm_per_μm": 4.3, "efficiency_of_an_ideal_solar_cell_0.5_μm_thick_by_direct_absorption_percent": 15.8}, "ground_state": {"method": "r²SCAN", "program": "dft", "energy_above_hull_meV_per_atom": 17, "magnetic_order": "antiferromagnetic"}, "notes_on_the_results": {"notes": ["Every transition is moved up by 1.08 eV, which makes the least direct gap 1.65 eV, as in HSE06. The band gap in HSE06 is 1.19 eV, and without phonons nothing is absorbed between the two.", "The transition across r²SCAN's least direct gap is forbidden or nearly so: its Kane energy 2|p|²/m is under 0.01 eV. The first transition at that point whose mean Kane energy is 1 eV or more lies 1.42 eV higher.", "Some polarisation reaches 1 per μm at 1.76 eV, and at 2.00 eV all of them do, a spread of 0.23 eV. By axis, it is first reached at 1.76 eV along a, 2.00 eV along b and 1.77 eV along c. In between, the strongest absorption falls back to 1.2 per μm, at 1.92 eV.", "Up to 9 eV, the mean ε₂, smoothed by 0.1 eV, has 5 peaks, of which the lowest in energy and the most prominent are 8.6 at 3.1 eV, 12 at 4.1 eV, 6.6 at 5.6 eV and 6.5 at 6.1 eV.", "Light of 589 nm lies above the direct gap, so the index there is the real part of a complex one, which we haven't tested and which can change fast with the wavelength. The mean index rises by 0.2694 from 656 to 486 nm, for an Abbe number of 7.6, which doesn't count, since the crystal absorbs at or near those wavelengths.", "Sunlight (AM1.5G) offers 40.6 mA/cm² above the band gap of 1.19 eV, of which a film 500 nm thick on a mirror, with no reflection at its front, absorbs 19.7 by direct transitions. With only the radiative loss of a perfect absorber with that gap, a film's efficiency would be 15.8%. With so indirect a gap a real film also absorbs with a phonon's help, as silicon does, and could be far more efficient. That is as uncertain as the absorption near the edge.", "The shift exceeds the gap that it corrects, so the strength of the absorption near the edge is uncertain. Where that absorption is strong, the index is uncertain too, even at long wavelengths. In a magnet one shift for all transitions is crude, and those within an ion's own shell, which colour many such crystals, are missing.", "HSE06 can hold up moments and open a false gap in a compound of a 4d or 5d metal that is really a metal, as many ruthenates and molybdates are.", "The remaining notes are on the crystal's structure and ground state.", "Calculated moments can open a gap as narrow as this crystal's in one that is really a metal, as r²SCAN's do in TaSe₂, though a real gap may also be wider.", "The ground state leaves out spin–orbit coupling, which is strong on Rh, and can change or remove the moments, and with them the order and any gap."]}, "run_times": {"this_property": ["HSE06 single point with band energies (18 atoms, 24 k-points, bands at 4 k-points, spin-polarised): 19 min on 16 vCPUs (AMD EPYC).", "PBEsol+U single point, 2 runs (18 atoms, 12 k-points, spin-polarised): 9 to 17 s each on 4 vCPUs.", "PBEsol+U search for the lowest filling of the orbitals (18 atoms, 12 k-points, spin-polarised, light settings): 18 s on 4 vCPUs (AMD EPYC).", "HSE06 single point with band energies (18 atoms, 24 k-points, bands at 4 k-points, spin-polarised): 58 s on 16 vCPUs (AMD EPYC).", "r²SCAN single point with independent-particle optics (18 atoms, 120 k-points, 60-point k-mesh for the optics, 199 bands, k·p interpolation between the k-points, spin-polarised): 1.7 min on 16 vCPUs (AMD EPYC).", "r²SCAN single point with independent-particle optics (18 atoms, 120 k-points, 1 k-point for the optics, 57 empty bands, spin-polarised): 55 s on 16 vCPUs (AMD EPYC).", "Together these used 6.1 vCPU-hours."]}}